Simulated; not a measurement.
{"formula": "BaSi4O9", "space_group": "P-6c2", "property": "quasiparticle band gap", "method": {"name": "G₀W₀ from r²SCAN, without phonons or spin–orbit coupling, but for the values that name the coupling", "program": "dft", "known_error": "In our tests on 11 crystals to which it gave over 7 eV, G₀W₀ from r²SCAN missed the measured band gap by 0.45 eV on average and by up to 0.9, and was too wide in all five oxides and too narrow in three of four fluorides."}, "notes": ["Those differ slightly, which adds to the error of any difference between the runs, and can by itself fail a check.", "For the gap with spin–orbit coupling, each band edge is moved as the coupling moves it in r²SCAN.", "Excitons absorb light below this gap: by some tens of meV in a covalent semiconductor, by up to several tenths of an eV in an oxide, and by 1 to 4 eV where molecular ions or separate groups, such as NO₂⁻ or VO₄³⁻, hold them.", "The DFT code gives the quasiparticle levels, and our own scripts extrapolate them in plane waves and k-points and interpolate them onto a denser mesh of k-points."], "structure": {"cell": {"a": 6.511, "c": 9.376}, "sites": [["Ba", "2a", 0, 0, 0], ["Si", "2c", "1/3", "2/3", 0], ["Si", "6k", 0.4544, 0.0328, 0.25], ["O", "6k", 0.4024, 0.2567, 0.25], ["O", "12l", 0.1102, 0.4395, 0.107]], "relaxed_in": "r²SCAN", "starting_structure": "a calculated one from the Materials Project"}, "values": {"band_gap_eV": 7.65, "gap_type": "indirect", "valence_top_at": "M", "conduction_bottom_at": "Γ", "least_direct_gap_eV": 7.87, "least_direct_gap_at": "Γ", "numerical_error_eV": 0.12, "quasiparticle_weight_at_valence_top": 0.81, "quasiparticle_weight_at_conduction_bottom": 0.87, "gap_between_the_same_states_in_r²SCAN_eV": 5.05, "gap_between_the_same_states_with_bare_exchange_eV": 14.7, "band_gap_with_spin_orbit_eV": 7.65, "least_direct_gap_with_spin_orbit_eV": 7.87}, "ground_state": {"method": "r²SCAN", "program": "dft", "energy_above_hull_meV_per_atom": 9, "band_gap_eV": 5.05, "magnetic_order": "none"}, "notes_on_the_results": {"notes": ["On 24 k-points, with the screening and the empty bands cut off at 100 eV, G₀W₀'s gap is an unconverged 6.91 eV. Extrapolating the mesh, from 8 and 24 points, changes that by −0.01 eV. Extrapolating the basis, by runs with harder PAW files and cutoffs of up to 260 eV on a coarser mesh, and by a remainder that is fitted to higher cutoffs in small cells, changes it by +0.74 eV. The numerical error is about ±0.12 eV, mostly from the basis.", "Spin–orbit coupling changes r²SCAN's gap by under 0.02 eV."]}, "run_times": {"this_property": ["G₀W₀@r²SCAN quasiparticle energies with their ground state, 2 runs (28 atoms, 862 bands, 100 eV screening cutoff): 9 s (4 k-points) and 34 s (2×2×2 k-mesh) on 4 vCPUs (AMD EPYC).", "G₀W₀@r²SCAN quasiparticle energies with their ground state (28 atoms, 24 k-points, 862 bands, 100 eV screening cutoff): 49 s on 16 vCPUs (AMD EPYC).", "G₀W₀@r²SCAN quasiparticle energies with their ground state (28 atoms, 4 k-points, 921 bands, 105 eV screening cutoff): 5.0 min on 4 vCPUs (AMD EPYC).", "G₀W₀@r²SCAN quasiparticle energies with their ground state (28 atoms, 4 k-points, 1,737 bands, 165 eV screening cutoff): 2.6 min on 16 vCPUs (AMD EPYC).", "G₀W₀@r²SCAN quasiparticle energies with their ground state (28 atoms, 4 k-points, 3,357 bands, 260 eV screening cutoff): 11 min on 60 vCPUs (Intel Xeon).", "r²SCAN single point with band energies (28 atoms, 48 k-points, bands at 4 k-points): 15 s on 4 vCPUs (AMD EPYC).", "r²SCAN+SOC single point with band energies (28 atoms, 48 k-points, with a search for the band edges over many further k-points): 28 s on 16 vCPUs (AMD EPYC).", "Together these used 12 vCPU-hours."]}}